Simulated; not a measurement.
{"formula": "BaZnSiO4", "space_group": "P6_3", "property": "Seebeck coefficient against doping and temperature", "of": {"carriers": "electrons"}, "method": {"name": "Boltzmann equation at a constant relaxation time, on HSE06's bands with spin–orbit coupling, as our own script fitted them to its levels and r²SCAN's", "program": "The DFT code and BoltzTraP2 26.3.1", "known_error": "In our only tests with gaps over 1 eV in r²SCAN, on three oxides and TiCoSb, whose gaps reach 2.2 eV, it fell short of all 14 measured coefficients, typically by a third."}, "notes": ["BoltzTraP2 interpolated the bands from 18 k-points that symmetry leaves distinct, and misses further points near the edges by about 4 meV.", "Each mass is that of one parabolic band with as many electrons and the same conductivity or Seebeck coefficient.", "The values without an axis are for grains of all orientations side by side.", "While one sign of carrier conducts, the coefficient depends on how the relaxation time changes with energy, and not on its length. The second set of values has scattering in proportion to the density of states, which in doped crystals missed measurements by more, nearly always falling short, and sometimes had the wrong sign.", "The highest power factor is sought among the dopings of 10¹⁷ to 10²¹ per cm³ that give the coefficient the carriers' own sign, and leave the Fermi level within 0.5 eV of the gap.", "Doping only moves the Fermi level in the static crystal's bands, which is crude at 10²¹ per cm³. Phonon drag and polarons are left out, and whether the crystal can be so doped or so heated isn't calculated.", "The remaining notes are on the crystal's structure and ground state.", "The gap in r²SCAN is typically 20 to 30% too narrow, by our tests."], "caution": "Some of these results are doubtful; see the notes after them.", "structure": {"cell": {"a": 9.097, "c": 8.727}, "sites": [["Ba", "2a", 0, 0, 0], ["Ba", "2b", "1/3", "2/3", 0.0291], ["Ba", "2b", "1/3", "2/3", 0.5301], ["Zn", "6c", 0.0107, 0.3299, 0.2171], ["Si", "6c", 0.0119, 0.3399, 0.8185], ["O", "6c", 0.0657, 0.3486, 0.9979], ["O", "6c", 0.0882, 0.2344, 0.7297], ["O", "6c", 0.0957, 0.5349, 0.757], ["O", "6c", 0.1945, 0.7616, 0.3009]], "relaxed_in": "r²SCAN", "starting_structure": "a calculated one from the Materials Project"}, "values": {"net_doping_per_cm3": [1e+18, 1e+19, 1e+20, 1e+21], "seebeck_coefficient_microvolt_per_K": {"300 K": [-384, -198, -69, null], "600 K": [-485, -291, -124, null], "900 K": [-542, -346, -163, null]}, "seebeck_coefficient_with_scattering_by_density_of_states_microvolt_per_K": {"300 K": [-325, -147, -48, null], "600 K": [-429, -238, -93, null], "900 K": [-490, -296, -128, null]}, "seebeck_coefficient_by_axis_microvolt_per_K": {"a": {"300 K": [-381, -196, -71, null], "600 K": [-486, -293, -127, null], "900 K": [-545, -349, -167, null]}, "c": {"300 K": [-391, -203, -64, null], "600 K": [-483, -288, -116, null], "900 K": [-534, -338, -153, null]}}, "conductivity_over_relaxation_time_1e18_per_ohm_m_s": {"300 K": [0.062, 0.6, 5.6, null], "600 K": [0.058, 0.58, 5.7, null], "900 K": [0.058, 0.58, 5.8, null]}, "conductivity_over_relaxation_time_by_axis_1e18_per_ohm_m_s": {"a": {"300 K": [0.064, 0.62, 5.7, null], "600 K": [0.06, 0.59, 5.9, null], "900 K": [0.06, 0.6, 6.0, null]}, "c": {"300 K": [0.058, 0.57, 5.4, null], "600 K": [0.056, 0.55, 5.3, null], "900 K": [0.054, 0.54, 5.2, null]}}, "fermi_level_above_the_conduction_band_bottom_eV": {"300 K": [-0.05, 0.02, 0.16, null], "600 K": [-0.16, -0.03, 0.15, null], "900 K": [-0.29, -0.1, 0.13, null]}, "conductivity_mass_in_electron_masses": {"300 K": [0.46, 0.47, 0.5, null], "600 K": [0.48, 0.49, 0.49, null], "900 K": [0.49, 0.49, 0.49, null]}, "seebeck_mass_in_electron_masses": {"300 K": [0.43, 0.44, 0.51, null], "600 K": [0.47, 0.47, 0.51, null], "900 K": [0.49, 0.49, 0.5, null]}, "highest_power_factor_over_relaxation_time_1e10_W_per_m_K2_s": {"300 K": 2.8, "600 K": 8.8, "900 K": 16}, "doping_at_that_power_factor_per_cm3": {"300 K": 4e+19, "600 K": 1e+20, "900 K": 1e+20}, "seebeck_coefficient_at_that_power_factor_microvolt_per_K": {"300 K": -104, "600 K": -117, "900 K": -136}, "gap_of_these_bands_eV": 5.46}, "ground_state": {"method": "r²SCAN", "program": "dft", "energy_above_hull_meV_per_atom": 10, "magnetic_order": "none"}, "notes_on_the_results": {"notes": ["The bands are r²SCAN's, corrected by a fit to HSE06's own levels at 20 k-points. Near the edges the fit misses a point that is left out of it by about 3 meV, on average.", "The bands have a gap of 5.46 eV, against a gap of 4.28 eV in r²SCAN with spin–orbit coupling.", "Within 0.3 eV of their bottom, the conduction bands have minima at Γ (one valley). Near the valence band's top the fit misses one of HSE06's own levels by 33 meV.", "A null Seebeck coefficient at one doping is where the Fermi level would lie over 0.5 eV beyond the gap, which wasn't calculated."]}, "run_times": {"this_property": ["r²SCAN+SOC single point with band energies, 4 runs (42 atoms, 3×3×3 k-mesh): from 26 s (bands at 4 k-points) to 96 s (bands at 30 k-points) on 16 vCPUs (AMD EPYC), summing to 3.6 min.", "Gaussian-process model of a hybrid's correction to the bands, 3 runs: 1 s each on 4 vCPUs (AMD EPYC), summing to 3 s.", "HSE06+SOC single point with band energies, 3 runs (42 atoms, 2×2×2 k-mesh, light settings): from 3.6 min to 8.3 min (both of those: bands at 5 k-points) on 32 vCPUs, summing to 19 min.", "BoltzTraP2, band interpolation and Boltzmann transport (42 atoms, 58 bands, 18 irreducible k-points): 7 s on 4 vCPUs (AMD EPYC).", "BoltzTraP2, band interpolation and search for valleys (42 atoms, 58 bands, 18 irreducible k-points): 3 s on 4 vCPUs (AMD EPYC).", "Together these used 11 vCPU-hours."]}}